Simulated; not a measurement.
{"layers_of": "I", "formula": "I", "series": "Only the coverage changes.", "face": "tetragonal MoSi₂(110)", "about": "Part of a network of reactions for the thermal atomic layer deposition of MoSi2 on itself. The slab was cut from the crystal at rev-vdW-DF2's lattice (a = 3.215, c = 7.867 Å), and is 6.8 Å thick, with its lowest 50% of atoms held and Mo and Si outermost. In rev-vdW-DF2 its surface energy is 8% above that of the lowest face that was tried, (112), at chemical potentials midway between those of the film's equilibria with its two neighbouring solids. In rev-vdW-DF2's tests of this slab with Cl, CO and an adatom, a finer k-mesh than the energies' moved an energy of adsorption by up to 0.005 eV (0.2%), a wider cell (where the site was the same) by 0.007 eV (0.3%), and more held layers by 0.04 eV (2.1%), where the percentages are of those energies' mean size. The film is taken to be this form of the crystal, though it may grow in another, or be amorphous.", "method": "Plane-wave PAW DFT in our DFT code. rev-vdW-DF2 made the structures and vibrations, from starts that learned potentials proposed, and r²SCAN+rVV10, optB88-vdW and RPBE are single points on those structures. optB88-vdW is close kin to rev-vdW-DF2, so their agreement shows little. RPBE has no dispersion, so it binds large fragments too weakly, to the slab and to each other. A star marks what is adsorbed. Energies are electronic, with no zero-point energy unless they say so. PET-MAD ran with D3 dispersion. The slab is Mo28Si56, with its lowest 42 atoms held, in a cell of 1.25 nm² by 22.5 Å, with a dipole correction. Its k-mesh is 2×2 shifted for structures and 3×3 for energies, which are extrapolated from a Gaussian smearing of 0.2 eV. Each energy had a search for lower electronic states. rev-vdW-DF2's also tested for a magnet, and the other methods have spin only where it found one. Each layer is the lowest that was found with every copy whole and touching the slab, and with no atom of the slab over about 1.8 Å from its site. It has to repeat with the cell, so an order that doesn't fit is missed. Copies may not come within bonding distance, of about 1.25 single bonds, except by metal, Si or B atoms, or as bare P. Nothing here tests a layer against breaking up, or against a compound of the film.", "known_errors": ["Against 9 binding energies of H, O and small molecules on Ru, Rh and Ir, derived from measurements, the mean absolute error was 0.33 eV (29% of the mean size) in rev-vdW-DF2, 0.49 (43%) in r²SCAN+rVV10, 0.33 (29%) in optB88-vdW and 0.29 (25%) in RPBE. In rev-vdW-DF2, all of them were too strong. RPBE's error is mostly that of NH₃ and two alkanes, which it binds too weakly or not at all. In rev-vdW-DF2, 7 differences between them of over 0.2 eV (0.61 on average) were 25% off, and 100% had the right sign. So rev-vdW-DF2 missed our pass mark (0.2 eV and 25%, with differences under 50% off and 85% right in sign). Trends between faces are barely tested. No measured case had a halogen, a precursor or a large ligand, or was on Mo or a compound.", "Against the 7 densest layers seen in vacuum on Ru and Rh, the mean absolute error was 0.10 of a layer (17% of the mean size) in rev-vdW-DF2, 0.14 (23%) in r²SCAN+rVV10, 0.10 (17%) in optB88-vdW and 0.08 (14%) in RPBE. Ours end where one more molecule binds by under 30 kT, partly at assumed temperatures, and Cl's and Br's were 56% and 31% too dense in rev-vdW-DF2, though slow sticking may limit the measured ones. Against 2 measured falls of binding with coverage on Ru, the mean absolute error was 0.18 eV (41% of the mean size) in rev-vdW-DF2, 0.15 (34%) in r²SCAN+rVV10, 0.18 (40%) in optB88-vdW and 0.07 (16%) in RPBE. So rev-vdW-DF2 met our pass mark (20% in the layers, and 0.2 eV and 50% in the falls). No measured case was of a large ligand, or on Mo or a compound.", "For 42 random fragments and faces, a search twice as long from another seed differed by 0.010 eV a copy on average over 216 counts (4% of their mean change with coverage), and 0.24 at worst, where no atom of the slab had moved by over 0.8 Å. Where one had, it was 0.037 eV a copy on average over 69 counts (11% of their mean change with coverage), and 0.23 at worst.", "In 54 random cases with no spin in the narrower cells, VASP's r²SCAN+rVV10 gave the changes in a copy's mean energy with coverage within 0.011 eV of this program's on average (2.4% of their mean size), and 0.05 eV at worst."], "search": "At each count the learned potential PET-MAD began 64 to 80 relaxations, of ordered and random arrangements and of changes to the lowest. Another learned potential also ranked the lowest, with short anneals. DFT relaxed up to 4 of each count, and a lower one may exist.", "reaction": "½ I2(g) → I*", "how_to_read": "A further copy's energy is the mean for those added since the row before. Structures have z from the clean slab's highest atom. Only the last listed copy vibrates, with everything else still, and it needn't be a typical one.", "clean_face_in_rev-vdW-DF2": {"sides_Å": [[12.02, 0.0], [-6.0, 10.42]], "repeats_of_its_smallest_cell": 7, "work_function_eV": 4.45, "highest_atoms_Å": "Si -1.30 7.20 -2.26; Si -4.73 10.17 -2.26; Si 2.13 4.22 -2.26; Si 2.99 8.68 -2.26; Si 5.56 1.24 -2.26; Si 6.42 5.71 -2.26; Si 9.86 2.73 -2.26; Si 0.45 9.17 -2.26; Si 3.02 1.73 -2.26; Si 3.88 6.20 -2.26; Si 10.75 0.25 -2.26; Si 7.31 3.22 -2.26; Si -3.84 7.69 -2.26; Si -0.41 4.71 -2.26; Mo -2.14 9.67 -2.31; Mo 0.43 2.23 -2.31; Mo 1.29 6.70 -2.31; Mo 8.16 0.74 -2.31; Mo 4.72 3.72 -2.31; Mo 5.58 8.19 -2.31; Mo -3.00 5.21 -2.31; Si -0.90 9.43 0.00; Si 1.68 1.99 0.00; Si 2.54 6.45 0.00; Si 9.40 0.50 0.00; Si 5.97 3.48 0.00; Si 6.83 7.94 0.00; Si -1.76 4.97 0.00; Si 0.04 6.94 0.00; Si -3.39 9.92 0.00; Si 3.48 3.96 0.00; Si 4.34 8.43 0.00; Si 6.91 0.99 0.00; Si 7.77 5.45 0.00; Si -0.82 2.48 0.00; Mo -2.57 7.44 -0.11; Mo 0.00 0.00 -0.11; Mo 0.86 4.46 -0.11; Mo 1.72 8.93 -0.11; Mo 4.29 1.49 -0.11; Mo 5.15 5.95 -0.11; Mo 8.59 2.98 -0.11"}, "layers": [{"copies": 1, "per_nm²": 0.8, "each_further_copy_eV": {"rev-vdW-DF2": -1.77, "r²SCAN+rVV10": -1.86, "optB88-vdW": -1.8, "RPBE": -1.34, "range": "0.52 eV, 31% of their mean size (0.09 eV without RPBE)", "signs": "agree"}, "in_rev-vdW-DF2": {"copies_by_their_bonds": {"I to 1 Mo": 1}, "bonds_to_the_slab_Å": {"I–Mo": "2.77"}, "mean_bader_charge_e": -0.43, "work_function_eV": 4.88, "largest_move_of_a_slab_atom_Å": 0.09, "the_last_copy's_wavenumbers_cm-1": "26 30 121", "structure_Å": "I 0.86 4.47 2.75"}}, {"copies": 2, "per_nm²": 1.6, "each_further_copy_eV": {"rev-vdW-DF2": -1.81, "r²SCAN+rVV10": -1.85, "optB88-vdW": -1.82, "RPBE": -1.3, "range": "0.55 eV, 32% of their mean size (0.04 eV without RPBE)", "signs": "agree"}, "mean_of_all_copies_eV": {"rev-vdW-DF2": -1.79, "r²SCAN+rVV10": -1.85, "optB88-vdW": -1.81, "RPBE": -1.32}, "in_rev-vdW-DF2": {"copies_by_their_bonds": {"I to 1 Mo": 2}, "bonds_to_the_slab_Å": {"I–Mo": "2.75"}, "to_the_nearest_other_copy_Å": "4.25", "mean_bader_charge_e": -0.38, "work_function_eV": 5.1, "largest_move_of_a_slab_atom_Å": 0.1, "the_last_copy's_wavenumbers_cm-1": "27 35 124", "structure_Å": "I -1.65 12.05 2.73; I 5.09 5.82 2.73"}}, {"copies": 3, "per_nm²": 2.4, "each_further_copy_eV": {"rev-vdW-DF2": -1.78, "r²SCAN+rVV10": -1.82, "optB88-vdW": -1.79, "RPBE": -1.21, "range": "0.61 eV, 37% of their mean size (0.04 eV without RPBE)", "signs": "agree"}, "mean_of_all_copies_eV": {"rev-vdW-DF2": -1.79, "r²SCAN+rVV10": -1.84, "optB88-vdW": -1.8, "RPBE": -1.28}, "in_rev-vdW-DF2": {"copies_by_their_bonds": {"I to 1 Mo": 3}, "bonds_to_the_slab_Å": {"I–Mo": "2.74"}, "to_the_nearest_other_copy_Å": "4.14 to 4.21", "mean_bader_charge_e": -0.35, "work_function_eV": 5.23, "largest_move_of_a_slab_atom_Å": 0.1, "the_last_copy's_wavenumbers_cm-1": "32 40 126", "structure_Å": "I 5.21 5.78 2.71; I 8.38 2.99 2.72; I 4.47 1.63 2.71"}}, {"copies": 4, "per_nm²": 3.2, "each_further_copy_eV": {"rev-vdW-DF2": -1.83, "r²SCAN+rVV10": -1.87, "optB88-vdW": -1.85, "RPBE": -1.26, "range": "0.61 eV, 36% of their mean size (0.04 eV without RPBE)", "signs": "agree"}, "mean_of_all_copies_eV": {"rev-vdW-DF2": -1.8, "r²SCAN+rVV10": -1.85, "optB88-vdW": -1.82, "RPBE": -1.28}, "in_rev-vdW-DF2": {"copies_by_their_bonds": {"I to 1 Mo": 4}, "bonds_to_the_slab_Å": {"I–Mo": "2.73 to 2.75"}, "to_the_nearest_other_copy_Å": "4.16 to 4.26", "mean_bader_charge_e": -0.33, "work_function_eV": 5.34, "largest_move_of_a_slab_atom_Å": 0.1, "the_last_copy's_wavenumbers_cm-1": "35 38 127", "structure_Å": "I -5.82 10.43 2.72; I 1.01 4.35 2.71; I 4.97 5.94 2.72; I 4.14 1.61 2.71"}}, {"copies": 5, "per_nm²": 4.0, "each_further_copy_eV": {"rev-vdW-DF2": -1.81, "r²SCAN+rVV10": -1.83, "optB88-vdW": -1.83, "RPBE": -1.18, "range": "0.65 eV, 39% of their mean size (0.02 eV without RPBE)", "signs": "agree"}, "mean_of_all_copies_eV": {"rev-vdW-DF2": -1.8, "r²SCAN+rVV10": -1.85, "optB88-vdW": -1.82, "RPBE": -1.26}, "in_rev-vdW-DF2": {"copies_by_their_bonds": {"I to 1 Mo": 5}, "bonds_to_the_slab_Å": {"I–Mo": "2.73 to 2.75"}, "to_the_nearest_other_copy_Å": "4.20 to 4.45", "mean_bader_charge_e": -0.31, "work_function_eV": 5.44, "largest_move_of_a_slab_atom_Å": 0.09, "the_last_copy's_wavenumbers_cm-1": "33 36 126", "structure_Å": "I 8.59 2.98 2.71; I 5.28 6.11 2.70; I -2.73 7.37 2.71; I -0.13 -0.15 2.71; I 1.88 9.01 2.71"}}, {"copies": 6, "per_nm²": 4.8, "each_further_copy_eV": {"rev-vdW-DF2": -1.84, "r²SCAN+rVV10": -1.88, "optB88-vdW": -1.86, "RPBE": -1.21, "range": "0.67 eV, 39% of their mean size (0.04 eV without RPBE)", "signs": "agree"}, "mean_of_all_copies_eV": {"rev-vdW-DF2": -1.81, "r²SCAN+rVV10": -1.85, "optB88-vdW": -1.83, "RPBE": -1.25}, "in_rev-vdW-DF2": {"copies_by_their_bonds": {"I to 1 Mo": 6}, "bonds_to_the_slab_Å": {"I–Mo": "2.74"}, "to_the_nearest_other_copy_Å": "4.34 to 4.37", "mean_bader_charge_e": -0.3, "work_function_eV": 5.5, "largest_move_of_a_slab_atom_Å": 0.09, "the_last_copy's_wavenumbers_cm-1": "33 37 127", "structure_Å": "I 0.75 4.42 2.71; I 8.66 2.93 2.71; I 1.65 8.98 2.71; I -2.45 7.48 2.71; I 0.06 0.13 2.71; I 4.24 1.35 2.71"}}, {"copies": 7, "per_nm²": 5.6, "each_further_copy_eV": {"rev-vdW-DF2": -1.83, "r²SCAN+rVV10": -1.87, "optB88-vdW": -1.86, "RPBE": -1.18, "range": "0.69 eV, 41% of their mean size (0.04 eV without RPBE)", "signs": "agree"}, "mean_of_all_copies_eV": {"rev-vdW-DF2": -1.81, "r²SCAN+rVV10": -1.85, "optB88-vdW": -1.83, "RPBE": -1.24}, "in_rev-vdW-DF2": {"copies_by_their_bonds": {"I to 1 Mo": 7}, "bonds_to_the_slab_Å": {"I–Mo": "2.74"}, "to_the_nearest_other_copy_Å": "4.54", "mean_bader_charge_e": -0.3, "work_function_eV": 5.55, "largest_move_of_a_slab_atom_Å": 0.08, "the_last_copy's_wavenumbers_cm-1": "31 33 127", "structure_Å": "I 5.15 5.95 2.71; I 0.00 0.00 2.71; I 1.72 8.93 2.71; I 0.86 4.46 2.71; I 4.29 1.49 2.71; I 8.59 2.98 2.71; I -2.57 7.44 2.71"}}, {"copies": 8, "per_nm²": 6.4, "each_further_copy_eV": {"rev-vdW-DF2": -0.15, "r²SCAN+rVV10": -0.26, "optB88-vdW": 0.01, "RPBE": 0.7, "range": "0.96 eV, 343% of their mean size (0.27 eV without RPBE)", "signs": "differ, but only by RPBE's"}, "mean_of_all_copies_eV": {"rev-vdW-DF2": -1.6, "r²SCAN+rVV10": -1.66, "optB88-vdW": -1.6, "RPBE": -1.0}, "in_rev-vdW-DF2": {"copies_by_their_bonds": {"I to 1 Mo": 5, "I to 1 Mo and 1 Si": 2, "I to 2 Mo and 2 Si": 1}, "bonds_to_the_slab_Å": {"I–Mo": "2.76 to 3.06", "I–Si": "2.72 to 2.80"}, "to_the_nearest_other_copy_Å": "3.59 to 4.31", "mean_bader_charge_e": -0.3, "work_function_eV": 5.14, "largest_move_of_a_slab_atom_Å": 0.27, "the_last_copy_is_bonded": "I to 1 Mo and 1 Si", "the_last_copy's_wavenumbers_cm-1": "46 71 113", "structure_Å": "I -6.00 10.42 2.72; I 2.14 8.52 2.66; I 5.15 5.85 2.70; I 0.86 4.57 2.70; I 7.86 1.85 2.55; I -3.00 5.21 2.11; I 3.87 1.90 2.66; I -1.84 8.57 2.55"}}, {"copies": 9, "per_nm²": 7.2, "each_further_copy_eV": {"rev-vdW-DF2": -0.43, "r²SCAN+rVV10": -0.44, "optB88-vdW": -0.45, "RPBE": 0.31, "range": "0.76 eV, 187% of their mean size (0.02 eV without RPBE)", "signs": "differ, but only by RPBE's"}, "mean_of_all_copies_eV": {"rev-vdW-DF2": -1.47, "r²SCAN+rVV10": -1.52, "optB88-vdW": -1.47, "RPBE": -0.85}, "in_rev-vdW-DF2": {"copies_by_their_bonds": {"I to 1 Mo": 4, "I to 1 Mo and 1 Si": 3, "I to 2 Mo and 2 Si": 1, "I to 1 Si": 1}, "bonds_to_the_slab_Å": {"I–Mo": "2.74 to 3.06", "I–Si": "2.60 to 2.83"}, "to_the_nearest_other_copy_Å": "3.55 to 3.86", "mean_bader_charge_e": -0.29, "work_function_eV": 5.05, "largest_move_of_a_slab_atom_Å": 0.75, "the_last_copy_is_bonded": "I to 1 Mo", "the_last_copy's_wavenumbers_cm-1": "47 62 121", "structure_Å": "I 8.20 2.36 2.61; I 2.03 5.46 2.49; I -3.03 8.45 2.54; I 4.40 1.67 2.67; I 5.12 9.38 2.54; I 0.44 2.22 2.10; I 5.91 5.64 2.61; I -1.61 5.15 3.33; I 1.19 9.06 2.65"}}, {"copies": 10, "per_nm²": 8.0, "mean_of_all_copies_eV": {"rev-vdW-DF2": -1.25, "r²SCAN+rVV10": -1.3, "optB88-vdW": -1.23, "RPBE": -0.61}, "in_rev-vdW-DF2": {"copies_by_their_bonds": {"I to 1 Mo": 4, "I to 1 Mo and 1 Si": 3, "I to 2 Mo and 2 Si": 2, "I to 1 Si": 1}, "bonds_to_the_slab_Å": {"I–Mo": "2.76 to 3.00", "I–Si": "2.64 to 2.91"}, "to_the_nearest_other_copy_Å": "3.37 to 3.60", "mean_bader_charge_e": -0.28, "work_function_eV": 4.84, "largest_move_of_a_slab_atom_Å": 0.86, "the_last_copy_is_bonded": "I to 1 Mo and 1 Si", "the_last_copy's_wavenumbers_cm-1": "74 97 125", "structure_Å": "I 6.95 7.87 3.47; I 0.63 0.86 2.52; I 1.39 9.28 2.69; I 6.98 4.56 1.86; I -2.12 9.67 2.02; I 0.96 4.45 2.71; I 4.24 2.53 2.71; I -2.05 6.16 2.48; I 9.28 2.21 2.72; I 3.86 6.50 2.50"}}], "denser_layers": "The search stopped once further copies bound over 3.5 eV more weakly than a lone one on PET-MAD. The last rows may lie past any real saturation.", "whether_the_methods_agree_on_further_copies": {"margin_eV": 0.05, "on_each_member's_sign": {"agree": 7, "disagree": 2}, "on_each_pair's_order": {"agree": 15, "disagree": 3, "too_close_to_tell": 18}}, "doubts": ["Some of these results are doubtful; see the notes after them."], "notes_on_the_results": {"doubts": ["With 10 in the cell, atoms of the slab move by up to 0.9 Å, which the listed structures don't show. So those energies include a lifting of atoms or a rebuilding of the face, which wasn't searched for itself. They can lie several eV a cell above the lowest, so no further copy's energy is listed between such a row and the next."]}, "run_times": ["a search for a fragment's layers with the learned potential PET-MAD (95 atoms): 1,161 s on 16 vCPUs (Intel Xeon).", "anneals by molecular dynamics, and relaxations with a learned potential, and not DFT, 10 runs (85 to 94 atoms): 34 to 134 s each on one shared H100.", "relaxations with a learned potential, and not DFT, 10 runs (85 to 94 atoms): 1 s each on one shared H100.", "rev-vdW-DF2 relaxation of a slab in our DFT code, 37 runs (84 to 94 atoms): 23 to 287 s each on 16 vCPUs (AMD EPYC, Intel Xeon).", "rev-vdW-DF2 single point on a slab in our DFT code, with a search for lower electronic states, 12 runs (84 to 94 atoms): 35 to 739 s each on 16 vCPUs (AMD EPYC, Intel Xeon).", "r²SCAN+rVV10 single point on a slab in our DFT code, with a search for lower electronic states, 11 runs (84 to 94 atoms): 145 to 427 s each on 16 vCPUs (AMD EPYC, Intel Xeon).", "optB88-vdW single point on a slab in our DFT code, with a search for lower electronic states, 11 runs (84 to 94 atoms): 40 to 81 s each on 16 vCPUs (AMD EPYC, Intel Xeon).", "RPBE single point on a slab in our DFT code, with a search for lower electronic states, 11 runs (84 to 94 atoms): 32 to 101 s each on 16 vCPUs (AMD EPYC, Intel Xeon).", "rev-vdW-DF2 force constants of an adsorbate by finite differences in our DFT code, 10 runs (85 to 94 atoms): 65 to 405 s each on 16 vCPUs (AMD EPYC, Intel Xeon)."]}